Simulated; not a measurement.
{"formula": "AgGaO2", "space_group": "Pna2_1", "property": "large polarons", "method": {"name": "r²SCAN, by Fröhlich's model and Feynman's solution of it, from the band masses, the Born charges and the vibrations at Γ", "program": "dft", "known_error": "In our tests on six simple semiconductors and halides, the electrons' coupling lay within 20% of the value that follows from measurements in five (listed by Devreese, arXiv:cond-mat/0004497) and was half of it in CuCl (whose measured phonon we took from memory), and holes, edges of d or f bands and compounds of Pb, Bi or Po weren't tested."}, "notes": ["Masses are in electron masses, at the polar phonons' energy from each band edge, and α is the Fröhlich coupling. The model leaves out short-range forces, which can trap a carrier whatever its α.", "Here k is in the reciprocal vectors of the cell that is given.", "The remaining notes are on the crystal's structure and ground state.", "A real form can lie above another if it is made at high pressure or temperature. DFT can also misrank two forms, as r²SCAN puts rutile above anatase, and hcp Co above bcc.", "r²SCAN puts Cu's and Ag's filled d levels too high, so such a compound's gap is typically 0.8 to 1.5 eV too narrow, and can close."], "caution": "Some of these results are doubtful; see the notes after them.", "structure": {"cell": {"a": 5.531, "b": 7.161, "c": 5.504}, "sites": [["Ag", "4a", 0.0479, 0.1292, 0], ["Ga", "4a", 0.0624, 0.6243, 0.0035], ["O", "4a", 0.0395, 0.5814, 0.3327], ["O", "4a", 0.1173, 0.1669, 0.4267]], "relaxed_in": "r²SCAN", "starting_structure": "a measured one from the Crystallography Open Database"}, "values": {"electron_frohlich_coupling": 0.998, "electron_polaron_binding_meV": 48, "electron_polaron_mass_m_e": 0.3, "hole_frohlich_coupling": null, "hole_polaron_binding_meV": null, "hole_polaron_mass_m_e": null, "mean_longitudinal_polar_phonon_meV": 48}, "ground_state": {"method": "r²SCAN", "program": "dft", "energy_above_hull_meV_per_atom": 89, "magnetic_order": "none"}, "notes_on_the_results": {"notes": ["ε∞ is 4.77 and ε₀ is 10.4, and 1/ε∞ − 1/ε₀, as a mean over directions, is 0.113. The longitudinal polar modes that screen most lie between 16 and 92 meV. One mean stands for them only roughly.", "Electrons, at Γ: the conductivity mass is 0.25, and α uses ⟨√m⟩² = 0.24. Summed over the polar modes, α is 1.00, and with a mean phonon of 47 meV the length √(ħ/2mω) is 18.1 Å. The polaron is bound by 47.9 meV, and its mass is 0.30.", "Holes, at a point near k = (0.35, 0.5, 0.32): the conductivity mass is 6.9, and α uses ⟨√m⟩² = 7.9. Summed over the polar modes, α is 5.80, and with a mean phonon of 47 meV the length √(ħ/2mω) is 3.2 Å. The polaron is bound by 301 meV, and its mass is 64. With the band's anisotropy, the coupling adds to the polaron's mass, to first order, as α = 7.12 would in a round band. By direction and band, the masses run from about 3.5 to 68 or more, so one mass stands for them only roughly. The polaron's binding and mass are unsure, since so strongly coupled a carrier may well trap itself and hop, which a large polaron's model doesn't describe. Many carriers would lie further from the edge than the band was followed, so the conductivity mass and the polaron's mass are rough. None of these numbers for the holes counts as a value, since in r²SCAN another valley at the zone-boundary point k = (0, 0.5, 0.5), or a flat stretch of the band, lies within 0.05 eV of their edge, and the model leaves that out.", "Each band within 0.12 eV of an edge is calculated out to 0.4 Å⁻¹ from it, and interpolated smoothly between the calculated directions. The conductivity mass is from the carriers' mean squared speed in those bands, by Boltzmann's weights. Their kT is set to two fifths of the phonons' energy, so that a parabolic band's current would be carried at that energy.", "For the coupling and the range of masses, a band is taken as a parabola in each direction, which understates α and the polaron's mass where it flattens further out. Where it doesn't reach the phonons' energy, the parabola is fitted where it comes nearest to that, and is rough. In the coupling, a split-off band counts by its Boltzmann factor at 300 K, or is left out if it's over 0.04 eV away and flat in some direction. A polaron's mass is the conductivity mass times the factor that Feynman's whole solution gives for the ellipsoid that best fits its band.", "With so narrow a calculated gap, ε∞ and a light band's mass can be far off, and the polarons' values with them.", "The remaining notes are on the crystal's structure and ground state.", "The crystal lies 89 meV per atom above another structure of this formula, one from the Materials Project in space group P6_3/mmc."]}, "run_times": {"this_property": ["r²SCAN DFPT Γ-point phonons, permittivity and Born charges with their ground state (16 atoms, 96 k-points, 567-point k-mesh for the density and further k-points of its own for the field's response): 13 s on one H100 GPU.", "r²SCAN single point with band energies, 2 runs (16 atoms, 96 k-points): 13 s (bands at 56 k-points) and 26 s (bands at 197 k-points) on 16 vCPUs (AMD EPYC).", "r²SCAN single point with band energies, 3 runs (16 atoms, 96 k-points): from 18 s (bands at 1 k-point) to 26 s (bands at 26 k-points) on 4 vCPUs (AMD EPYC), summing to 69 s.", "Together these used 15 vCPU-minutes and 13 s of an H100."]}}